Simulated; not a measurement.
{"series": "XPS lines: Impurities in place of O at interface 1, in a stack of monoclinic HfO₂(010) between Mo(110) electrodes with 5.6 more O per nm², by the element", "what_changes": "the element. The atom with the hole differs too, as each member says", "about": "These values are gathered from the members' own records, and the series may have further members that aren't given here. A pair of members is compared in the methods that have both. The methods disagree on it if two put it in opposite orders, each by more than any stated margin, and it's otherwise too close to tell if one is within that margin. Signs are counted likewise. A percentage is null where the mean size is within the margin. Agreement between methods doesn't show that they're right.", "quantities": [{"quantity": "the change that the defect makes in an atom's Hf 4f binding energy, in eV", "methods_and_checks": ["XPS binding energies by ΔSCF in VASP 6.6.1, with plane waves to 420 eV and PAW potentials, in the meta-GGA r²SCAN, the meta-GGA LAK and the GGA PBEsol, each self-consistent. A binding energy is the total energy with one core electron taken from one atom, less the ground state's, with the atoms held. The valence electrons relax about the hole. The hole is spherical and has no spin, and the other core electrons are frozen, so there are no multiplets, spin–orbit splittings, satellites or widths. The structures were relaxed beforehand in our DFT code's r²SCAN. The runs have the one k-point (¼, ¼, 0), 0.2 eV of Gaussian smearing and no spin. The electron goes to the Fermi level, so the cell stays neutral. The hole's periodic images are removed by this study's own model of a Gaussian charge between grounded plates, with the oxide's calculated optical permittivity. The metal's electrons screen the hole, partly on its own atom, whose gain is counted in the bands within about 1 eV of the Fermi level. Holes are made only in the metal and within about 5.5 Å of it, since in so small a cell a further one and its images can pull the oxide's conduction band down to the Fermi level. The defect has the lowest form that a search found near its site, from starts that were built by rule or proposed by learned potentials. It's named as it was built, and its bonds show what it became. Only a few of the added and near atoms have a hole. Most near ones were picked for a bond to an added atom or for the largest change of their potential in our DFT code, so they aren't typical. The Fermi level sets its charge. Its own images are removed by that model too, with the static permittivity and a charge that is fitted to the far atoms' levels. Each binding energy is calculated as a difference from the same line in a gas. A shift uses no measured value. Against measurements, this study's HSE06 values (r²SCAN's at metals) were off on average by 0.32 eV (28.4%) in 55 shifts of atoms at interfaces or defects (with the right sign in 50 of the 51 of 0.3 eV or more), 0.33 eV (12.1%) in 16 shifts between layers (with the right sign in 16 of the 16 of 0.3 eV or more) and 0.42 eV (42% of a typical shift of 1 eV) in 38 lines counted from another element's or from a metal's Fermi level. Our marks are 25% with nine right signs in ten for each of the first two groups, and 0.5 eV for the third. By those, the first misses. Without GeO₂'s values, whose miss led us to change Ge's PAW file, the first group was 0.29 eV (26.6%) off, and the first misses. 49 more measured values have no calculated one. A measured peak's assignment to a bonding is itself often inferred, and some were measured on another shell, as Ga's and Ge's 3d. As a test of the frozen core, HSE06's shifts between gas molecules were set against all-electron ΔSCF in PySCF: Hf 4f was, on average over 3 shifts, 0.29 eV (21%) too large. Each value is one atom's, in one small model, and atoms of one bonding differ by a few tenths of an eV in a glass. The core is frozen but for the hole."], "members": [{"member": "H in place of O (built at O79), 1.8 Å into the monoclinic HfO₂(010) from the electrode's outer plane at interface 1: Hf91, bonded to the added H, with bonds to six O and one H", "note": "In r²SCAN, LAK and PBEsol the hole on Hf91 with the defect takes much of an electron from the metal, so its line is a well-screened state's, up to about 1 eV under the poorly screened one.", "r²SCAN": 0.1, "LAK": 0.1, "PBEsol": 0.09}, {"member": "N in place of O (built at O79), 1.7 Å into the monoclinic HfO₂(010) from the electrode's outer plane at interface 1: Hf91, bonded to the added N, with bonds to six O and one N", "r²SCAN": -0.37, "LAK": -0.37, "PBEsol": -0.32}], "agreement": {"margin": 0.1, "all methods": {"on_each_member's_sign": {"agree": 1, "disagree": 0, "too_close_to_tell": 1}, "on_each_pair's_order": {"agree": 1, "disagree": 0}}, "LAK against r²SCAN": {"on_each_member's_sign": {"agree": 1, "disagree": 0, "too_close_to_tell": 1}, "on_each_pair's_order": {"agree": 1, "disagree": 0}, "mean_difference": 0.0, "mean_absolute_difference_as_percent_of_the_mean_size": 0.0, "mean_absolute_difference_in_changes_between_members_as_percent_of_their_mean_size": 0.0}, "PBEsol against r²SCAN": {"on_each_member's_sign": {"agree": 1, "disagree": 0, "too_close_to_tell": 1}, "on_each_pair's_order": {"agree": 1, "disagree": 0}, "mean_difference": 0.02, "mean_absolute_difference_as_percent_of_the_mean_size": 12.8, "mean_absolute_difference_in_changes_between_members_as_percent_of_their_mean_size": 12.8}}}, {"quantity": "the change that the defect makes in an atom's Mo 3d binding energy, in eV", "methods_and_checks": ["XPS binding energies by ΔSCF in VASP 6.6.1, with plane waves to 420 eV and PAW potentials, in the meta-GGA r²SCAN, the meta-GGA LAK and the GGA PBEsol, each self-consistent. A binding energy is the total energy with one core electron taken from one atom, less the ground state's, with the atoms held. The valence electrons relax about the hole. The hole is spherical and has no spin, and the other core electrons are frozen, so there are no multiplets, spin–orbit splittings, satellites or widths. The structures were relaxed beforehand in our DFT code's r²SCAN. The runs have the one k-point (¼, ¼, 0), 0.2 eV of Gaussian smearing and no spin. The electron goes to the Fermi level, so the cell stays neutral. The hole's periodic images are removed by this study's own model of a Gaussian charge between grounded plates, with the oxide's calculated optical permittivity. The metal's electrons screen the hole, partly on its own atom, whose gain is counted in the bands within about 1 eV of the Fermi level. Holes are made only in the metal and within about 5.5 Å of it, since in so small a cell a further one and its images can pull the oxide's conduction band down to the Fermi level. The defect has the lowest form that a search found near its site, from starts that were built by rule or proposed by learned potentials. It's named as it was built, and its bonds show what it became. Only a few of the added and near atoms have a hole. Most near ones were picked for a bond to an added atom or for the largest change of their potential in our DFT code, so they aren't typical. The Fermi level sets its charge. Its own images are removed by that model too, with the static permittivity and a charge that is fitted to the far atoms' levels. Each binding energy is calculated as a difference from the same line in a gas, and put on an absolute scale by the measured Mo 3d₅/₂ at 233.9 eV in Mo(C₅H₅)₂H₂ (as given in Wiebelhaus, Inorg. Chem.). A shift uses no measured value. Against measurements, this study's HSE06 values (r²SCAN's at metals) were off on average by 0.32 eV (28.4%) in 55 shifts of atoms at interfaces or defects (with the right sign in 50 of the 51 of 0.3 eV or more), 0.33 eV (12.1%) in 16 shifts between layers (with the right sign in 16 of the 16 of 0.3 eV or more) and 0.42 eV (42% of a typical shift of 1 eV) in 38 lines counted from another element's or from a metal's Fermi level. Our marks are 25% with nine right signs in ten for each of the first two groups, and 0.5 eV for the third. By those, the first misses. Without GeO₂'s values, whose miss led us to change Ge's PAW file, the first group was 0.29 eV (26.6%) off, and the first misses. 49 more measured values have no calculated one. A measured peak's assignment to a bonding is itself often inferred, and some were measured on another shell, as Ga's and Ge's 3d. As a test of the frozen core, HSE06's shifts between gas molecules were set against all-electron ΔSCF in PySCF: Mo 3d was, in one shift, 0.33 eV (7%) too large. Each value is one atom's, in one small model, and atoms of one bonding differ by a few tenths of an eV in a glass. The core is frozen but for the hole."], "members": [{"member": "H in place of O (built at O79), 1.8 Å into the monoclinic HfO₂(010) from the electrode's outer plane at interface 1: Mo64, bonded to the added H, with bonds to ten Mo and one H", "r²SCAN": -0.24, "LAK": -0.24, "PBEsol": -0.24}, {"member": "N in place of O (built at O79), 1.7 Å into the monoclinic HfO₂(010) from the electrode's outer plane at interface 1: Mo64, bonded to the added N, with bonds to ten Mo and one N", "r²SCAN": 0.1, "LAK": 0.13, "PBEsol": 0.06}], "agreement": {"margin": 0.1, "all methods": {"on_each_member's_sign": {"agree": 1, "disagree": 0, "too_close_to_tell": 1}, "on_each_pair's_order": {"agree": 1, "disagree": 0}}, "LAK against r²SCAN": {"on_each_member's_sign": {"agree": 1, "disagree": 0, "too_close_to_tell": 1}, "on_each_pair's_order": {"agree": 1, "disagree": 0}, "mean_difference": 0.015, "mean_absolute_difference_as_percent_of_the_mean_size": 8.8, "mean_absolute_difference_in_changes_between_members_as_percent_of_their_mean_size": 8.8}, "PBEsol against r²SCAN": {"on_each_member's_sign": {"agree": 1, "disagree": 0, "too_close_to_tell": 1}, "on_each_pair's_order": {"agree": 1, "disagree": 0}, "mean_difference": -0.02, "mean_absolute_difference_as_percent_of_the_mean_size": 11.8, "mean_absolute_difference_in_changes_between_members_as_percent_of_their_mean_size": 11.8}}}, {"quantity": "the change that the defect makes in an atom's O 1s binding energy, in eV", "methods_and_checks": ["XPS binding energies by ΔSCF in VASP 6.6.1, with plane waves to 420 eV and PAW potentials, in the meta-GGA r²SCAN, the meta-GGA LAK and the GGA PBEsol, each self-consistent. A binding energy is the total energy with one core electron taken from one atom, less the ground state's, with the atoms held. The valence electrons relax about the hole. The hole is spherical and has no spin, and the other core electrons are frozen, so there are no multiplets, spin–orbit splittings, satellites or widths. The structures were relaxed beforehand in our DFT code's r²SCAN. The runs have the one k-point (¼, ¼, 0), 0.2 eV of Gaussian smearing and no spin. The electron goes to the Fermi level, so the cell stays neutral. The hole's periodic images are removed by this study's own model of a Gaussian charge between grounded plates, with the oxide's calculated optical permittivity. The metal's electrons screen the hole, partly on its own atom, whose gain is counted in the bands within about 1 eV of the Fermi level. Holes are made only in the metal and within about 5.5 Å of it, since in so small a cell a further one and its images can pull the oxide's conduction band down to the Fermi level. The defect has the lowest form that a search found near its site, from starts that were built by rule or proposed by learned potentials. It's named as it was built, and its bonds show what it became. Only a few of the added and near atoms have a hole. Most near ones were picked for a bond to an added atom or for the largest change of their potential in our DFT code, so they aren't typical. The Fermi level sets its charge. Its own images are removed by that model too, with the static permittivity and a charge that is fitted to the far atoms' levels. Each binding energy is calculated as a difference from the same line in a gas, and put on an absolute scale by the measured O 1s at 539.9 eV in H₂O (as given in Huang, J. Chem. Theory Comput., 20, 7990, 2024). A shift uses no measured value. Against measurements, this study's HSE06 values (r²SCAN's at metals) were off on average by 0.32 eV (28.4%) in 55 shifts of atoms at interfaces or defects (with the right sign in 50 of the 51 of 0.3 eV or more), 0.33 eV (12.1%) in 16 shifts between layers (with the right sign in 16 of the 16 of 0.3 eV or more) and 0.42 eV (42% of a typical shift of 1 eV) in 38 lines counted from another element's or from a metal's Fermi level. Our marks are 25% with nine right signs in ten for each of the first two groups, and 0.5 eV for the third. By those, the first misses. Without GeO₂'s values, whose miss led us to change Ge's PAW file, the first group was 0.29 eV (26.6%) off, and the first misses. 49 more measured values have no calculated one. A measured peak's assignment to a bonding is itself often inferred, and some were measured on another shell, as Ga's and Ge's 3d. Of the shifts in the first two groups, O's 12 were 0.50 eV (32.1%) off. As a test of the frozen core, HSE06's shifts between gas molecules were set against all-electron ΔSCF in PySCF: O 1s was, on average over 15 shifts, 0.02 eV (1%) off. Each value is one atom's, in one small model, and atoms of one bonding differ by a few tenths of an eV in a glass. The core is frozen but for the hole."], "members": [{"member": "H in place of O (built at O79), 1.8 Å into the monoclinic HfO₂(010) from the electrode's outer plane at interface 1: O97, 2.4 Å from the defect's centre, with bonds to four Hf", "r²SCAN": 0.18, "LAK": 0.19, "PBEsol": 0.16}, {"member": "N in place of O (built at O79), 1.7 Å into the monoclinic HfO₂(010) from the electrode's outer plane at interface 1: O247, 2.9 Å from the defect's centre, with bonds to two Hf and one Mo", "r²SCAN": -0.1, "LAK": -0.11, "PBEsol": -0.09}], "agreement": {"margin": 0.1, "all methods": {"on_each_member's_sign": {"agree": 1, "disagree": 0, "too_close_to_tell": 1}, "on_each_pair's_order": {"agree": 1, "disagree": 0}}, "LAK against r²SCAN": {"on_each_member's_sign": {"agree": 1, "disagree": 0, "too_close_to_tell": 1}, "on_each_pair's_order": {"agree": 1, "disagree": 0}, "mean_difference": 0.0, "mean_absolute_difference_as_percent_of_the_mean_size": 7.1, "mean_absolute_difference_in_changes_between_members_as_percent_of_their_mean_size": 7.1}, "PBEsol against r²SCAN": {"on_each_member's_sign": {"agree": 1, "disagree": 0, "too_close_to_tell": 1}, "on_each_pair's_order": {"agree": 1, "disagree": 0}, "mean_difference": -0.005, "mean_absolute_difference_as_percent_of_the_mean_size": 10.7, "mean_absolute_difference_in_changes_between_members_as_percent_of_their_mean_size": 10.7}}}]}